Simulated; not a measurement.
{"formula": "Cs2AuF4", "space_group": "P4/mmm", "property": "relaxed structure and formation energy", "method": {"name": "r²SCAN", "program": "dft", "known_error": "On oxides and halides in our tests, it missed measured formation enthalpies by 0.07 eV per atom and volumes by 1% on average. Its competing phases and elements may have used any of our builds. Put on one zero, their energies agreed within 0.13 meV per atom in nine of ten, but about one magnetic run in fifty ended in another state."}, "notes": ["A learned potential took the relaxation's first steps, and DFT finished it. No distortion of lower symmetry was looked for, except any that an order of spins or orbitals brings, so the crystal may be unstable against one.", "The values with spin–orbit coupling rest on a further run, with no atom moved and the spins started along c. All the others leave it out.", "The hull is built from a list of measured and predicted phases of these elements, in the same method. Most of those were relaxed by a learned potential and then loosely by DFT, which in a few left the potential's cell as it was.", "In our tests the cohesive energies of 22 transition metals missed by 0.4 eV per atom on average, and a compound carries its elements' errors in proportion.", "The formation energy is relative to bcc Cs, fcc Au and F₂ molecules.", "Its gap is called direct or indirect in the zone of the magnetic cell, which is twice as large as the crystal's primitive cell and folds its bands.", "r²SCAN can choose the wrong magnetic order, or give one to a crystal that really has none."], "caution": "Some of these results are doubtful; see the notes after them.", "structure": {"cell": {"a": 6.752, "c": 3.904}, "sites": [["Cs", "2e", 0, 0.5, 0.5], ["Au", "1a", 0, 0, 0], ["F", "4j", 0.2191, 0.2191, 0]], "relaxed_in": "r²SCAN", "before_relaxation": {"source": "a calculated one from the Alexandria database", "space_group": "P4/mmm", "cell": {"a": 6.842, "c": 4.009}, "sites": [["Cs", "2e", 0, 0.5, 0.5], ["Au", "1a", 0, 0, 0], ["F", "4j", 0.2198, 0.2198, 0]]}}, "values": {"formation_energy_eV_per_atom": -2.173, "energy_above_hull_meV_per_atom": 39, "cohesive_energy_eV_per_atom": 3.36, "band_gap_eV": 1.41, "gap_is_direct": false, "least_direct_gap_eV": 1.44, "density_g_per_cm3": 5.03, "volume_Å3_per_atom": 25.43, "magnetic_order": "antiferromagnetic", "kind_of_order_is_decided_in_this_method": true, "net_moment_μB_per_formula_unit": 0.0, "formation_energy_with_spin_orbit_eV_per_atom": -2.175, "band_gap_with_spin_orbit_eV": 1.34, "dimensions_of_bonding": 3, "is_polar": false, "nearest_neighbours_Å": {"Au–F": 2.09, "Cs–F": 3.1}, "neighbours": {"Cs": "8 F at 3.10 Å [distorted CsF₈ cube]", "Au": "4 F at 2.09 Å [AuF₄ square]", "F": "1 Au at 2.09 Å and 4 Cs at 3.10 Å"}, "shortest_distances_of_other_pairs_Å": {"Cs–Au": 3.9, "Cs–Cs": 3.9, "Au–Au": 3.9}, "lowest_mixture_of_other_formulas": [{"formula": "CsAuF4", "space_group": "Immm", "share_of_atoms": 0.571, "formation_energy_eV_per_atom": -1.966, "structure_is_from": "the Materials Project"}, {"formula": "CsF", "space_group": "Fm-3m", "share_of_atoms": 0.381, "formation_energy_eV_per_atom": -2.856, "structure_is_from": "the Materials Project"}, {"formula": "Au", "share_of_atoms": 0.048}], "energy_above_that_mixture_meV_per_atom": 39}, "notes_on_the_results": {"notes": ["Learned potentials relaxed some other structures of this formula and put them higher, and DFT didn't calculate them, so one may still be lower. The nearest are in space groups Cmce and I4/mmm, and are estimated to lie about 10 and 25 meV per atom higher.", "The relaxed crystal is itself among the listed phases, one from Alexandria.", "Without a U, the gap in r²SCAN of a compound with moments on an open d shell can be several times too narrow."]}, "run_times": {"relaxation_and_ground_state": ["The learned potential PET-MAD, first guess at the structure, which DFT may not use (7 atoms): 13 s on 4 vCPUs (Intel Xeon).", "r²SCAN single point, 14 runs: from 5 s (7 atoms, 48 k-points, light settings) to 25 s (14 atoms, 32 k-points, spin-polarised, light settings) on 4 vCPUs (Intel Xeon), summing to 2.8 min.", "r²SCAN relaxation (7 atoms, 48 k-points, spin-polarised, 5 steps): 14 s on 4 vCPUs (Intel Xeon).", "r²SCAN single point with band energies, 2 runs (14 atoms, 5×5×5 k-mesh, spin-polarised): 13 s (bands at 28 k-points) and 15 s (bands at 39 k-points) on 16 vCPUs.", "r²SCAN single point with band energies (14 atoms, 3×3×3 k-mesh, bands at 10 k-points, spin-polarised): 11 s on 4 vCPUs (Intel Xeon).", "r²SCAN+SOC single point with band energies (14 atoms, 3×3×3 k-mesh, bands at 10 k-points): 26 s on 16 vCPUs (Intel Xeon).", "Together these used 28 vCPU-minutes."]}}